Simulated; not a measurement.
{"formula": "YAg4Ga2", "space_group": "Cmmm", "property": "plasma frequency and Fermi velocity", "method": {"name": "r²SCAN", "program": "The DFT code and BoltzTraP2 26.3.1", "known_error": "In our tests on 28 metals, its plasma frequencies missed the measured ones by 13% in the median and were mostly too high, most of all in the magnets Fe and FeSn, at 1.7 and 2.6 times the measured."}, "notes": ["BoltzTraP2 interpolated the bands from 678 irreducible k-points. The sums over the Fermi surface are at 300 K, without spin–orbit coupling. The plasma frequency is Drude's, unscreened. All electrons are taken to have one mean free path λ, which isn't calculated. Correlations that make electrons heavier are left out."], "values": {"plasma_frequency_eV": 5.91, "rms_fermi_velocity_1e5_m_per_s": 7.39, "resistivity_times_mean_free_path_1e-16_ohm_m2": 11.2, "lowest_plasma_frequency_eV": 5.37, "highest_plasma_frequency_eV": 6.26, "resistivity_times_mean_free_path_along_best_axis_1e-16_ohm_m2": 10.3, "resistivity_times_mean_free_path_along_worst_axis_1e-16_ohm_m2": 13.3}, "structure": {"cell": {"a": 4.18, "b": 14.866, "c": 4.262}, "sites": [["Y", "2a", 0, 0, 0], ["Ag", "4i", 0, 0.3186, 0], ["Ag", "4j", 0, 0.1835, 0.5], ["Ga", "4j", 0, 0.4196, 0.5]], "relaxed_in": "r²SCAN", "starting_structure": "a calculated one from the Alexandria database"}, "ground_state": {"method": "r²SCAN", "program": "dft", "energy_above_hull_meV_per_atom": 65, "magnetic_order": "none"}, "notes_on_the_results": {"notes": ["The plasma frequency is 6.26 eV along b, 6.05 along a and 5.37 along c, with a root mean square of 5.91. On their own k-mesh, these sums have 0.46 states per eV and atom at the Fermi level.", "The resistivity times λ is 10.3 × 10⁻¹⁶ Ω m² along a, 10.5 along b and 13.3 along c, with a harmonic mean of 11.2."]}, "run_times": {"this_property": ["r²SCAN single point with band energies (7 atoms, 336 k-points, bands at 116 k-points): 22 s on 4 vCPUs (AMD EPYC).", "r²SCAN single point with band energies, 4 runs (7 atoms, 336 k-points): from 9 s (bands at 302 k-points) to 15 s (bands at 320 k-points) on 16 vCPUs (AMD EPYC), summing to 50 s.", "BoltzTraP2, band interpolation and Boltzmann transport, 3 runs (7 atoms, 6 bands): from 11 s (302 irreducible k-points) to 13 s (678 irreducible k-points) on 4 vCPUs (Intel Xeon), summing to 37 s.", "Together these used 17 vCPU-minutes."]}}